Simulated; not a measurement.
{"formula": "SrZnAsO", "space_group": "P-3m1", "property": "phonon spectrum", "method": {"name": "harmonic phonons by finite displacements in r²SCAN", "program": "The DFT code for the forces and phonopy 4.13 for the interpolation, with our own scripts for the force constants and sums", "known_error": "In our tests of r²SCAN on insulators without moments, the highest optical frequency at Γ, without any longitudinal shift, was typically 1.3% from the measured one (91 crystals) and the entropy at 298 K 1.2% (62), with nine in ten within about 6 and 4%, but one soft polar mode was 30% too low."}, "notes": ["The force constants are from frozen waves at 4 distinct wavevectors, on a superlattice that is at least 8 Å across.", "The LO–TO splitting is from Born charges and ε∞ found by perturbation theory with r²SCAN.", "The optical frequencies at Γ are without the shift of the longitudinal modes.", "On a superlattice under 10 Å across the displacements may be off by 5% or more, since it has few of the long waves on which they rest.", "The sums over the modes are given whether or not the crystal survives to each temperature, and leave out anharmonicity and thermal expansion.", "An instability between the calculated wavevectors could be missed, as could a weak one to a uniform strain.", "The Debye temperature is that of a Debye spectrum with the same mean frequency, and can lie far from the usual one, which rests on the sound waves.", "The dispersion's lines are in the reciprocal axes of the conventional cell, and run from Γ up to the wave that doubles the primitive cell. A point with * is interpolated, which is least sure for the lowest branches, and can make a real mode imaginary. At ζ = 0 the longitudinal modes have their shift for that direction. On a superlattice under 10 Å across, a low mode with * can be off by half or more, as one was in our test of HfVGe.", "The remaining notes are on the crystal's structure and ground state.", "The gap of an oxide of Zn, Cd, In or tetravalent Sn in r²SCAN is often half the real one."], "values": {"has_imaginary_modes": false, "highest_frequency_cm-1": 493, "optical_frequencies_at_gamma_cm-1": [56, 56, 98, 98, 125, 125, 133, 148, 171, 177, 212, 212, 215, 215, 269, 330, 330, 333, 333, 349, 427], "highest_longitudinal_frequency_at_gamma_cm-1": 491, "frequencies_at_zone_boundary_cm-1": {"A": [32, 32, 49, 49, 82, 84, 95, 95, 127, 127, 164, 168, 186, 212, 212, 215, 215, 269, 330, 330, 333, 333, 426, 493], "L": [59, 87, 87, 110, 112, 112, 120, 135, 144, 171, 180, 194, 198, 206, 208, 215, 215, 264, 303, 321, 325, 333, 402, 416], "M": [69, 83, 97, 101, 107, 110, 122, 131, 146, 177, 183, 184, 200, 207, 209, 211, 214, 264, 305, 319, 326, 339, 408, 409]}, "dispersion_cm-1": {"(ζ, 0, 0)": {"ζ = 0": [0, 0, 0, 56, 56, 98, 100, 125, 125, 133, 148, 171, 177, 212, 215, 215, 224, 269, 330, 333, 333, 349, 380, 427], "ζ = 1/8*": [26, 35, 57, 62, 72, 100, 103, 123, 128, 143, 150, 172, 172, 212, 215, 216, 224, 268, 311, 326, 332, 367, 372, 427], "ζ = 1/4*": [49, 65, 73, 91, 102, 105, 111, 130, 135, 147, 153, 171, 184, 211, 214, 217, 220, 266, 304, 317, 327, 355, 384, 424], "ζ = 3/8*": [64, 81, 88, 99, 106, 109, 124, 138, 142, 155, 168, 183, 202, 209, 209, 214, 215, 264, 309, 316, 321, 345, 396, 418], "ζ = 1/2": [69, 83, 97, 101, 107, 110, 122, 131, 146, 177, 183, 184, 200, 207, 209, 211, 214, 264, 305, 319, 326, 339, 408, 409]}, "(ζ, ζ, 0)": {"ζ = 0": [0, 0, 0, 56, 56, 98, 100, 125, 125, 133, 148, 171, 177, 212, 215, 215, 224, 269, 330, 333, 333, 349, 380, 427], "ζ = 1/6*": [55, 81, 84, 87, 104, 115, 115, 128, 145, 150, 151, 172, 187, 212, 215, 215, 218, 265, 305, 320, 322, 355, 384, 421], "ζ = 1/4*": [75, 92, 101, 104, 112, 120, 132, 137, 146, 166, 174, 183, 197, 202, 203, 216, 220, 264, 313, 316, 327, 355, 388, 408], "ζ = 1/3*": [81, 100, 100, 110, 110, 129, 141, 141, 150, 180, 180, 184, 191, 191, 201, 220, 220, 263, 315, 315, 334, 361, 392, 392], "ζ = 1/2": [69, 83, 97, 101, 107, 110, 122, 131, 146, 177, 183, 184, 200, 207, 209, 211, 214, 264, 305, 319, 326, 339, 408, 409]}, "(0, 0, ζ)": {"ζ = 0": [0, 0, 0, 56, 56, 98, 98, 125, 125, 140, 148, 175, 177, 212, 212, 215, 215, 269, 330, 330, 333, 333, 427, 491], "ζ = 1/8*": [11, 11, 22, 55, 55, 98, 98, 125, 125, 132, 153, 173, 179, 212, 212, 215, 215, 269, 330, 330, 333, 333, 427, 491], "ζ = 1/4*": [20, 20, 43, 54, 54, 97, 97, 118, 126, 126, 159, 170, 183, 212, 212, 215, 215, 269, 330, 330, 333, 333, 426, 492], "ζ = 3/8*": [28, 28, 51, 51, 63, 96, 96, 101, 126, 126, 162, 169, 185, 212, 212, 215, 215, 269, 330, 330, 333, 333, 426, 492], "ζ = 1/2": [32, 32, 49, 49, 82, 84, 95, 95, 127, 127, 164, 168, 186, 212, 212, 215, 215, 269, 330, 330, 333, 333, 426, 493]}}, "density_of_states": {"bin_width_cm-1": 25, "percent_of_modes": [0, 1, 5, 9, 14, 9, 8, 8, 16, 0, 4, 0, 9, 6, 1, 4, 4, 1, 0, 0]}, "mean_frequency_cm-1": 202, "mean_frequency_by_element_cm-1": {"Sr": 146, "Zn": 155, "As": 169, "O": 339}, "debye_temperature_of_the_mean_frequency_K": 388, "widest_gap_cm-1": 38, "branch_groups": [{"branches": 17, "range_cm-1": [0, 224], "kinetic_energy_percent": {"Zn": 35, "Sr": 34, "As": 30}}, {"branches": 1, "range_cm-1": [262, 269], "kinetic_energy_percent": {"As": 95}}, {"branches": 6, "range_cm-1": [303, 493], "kinetic_energy_percent": {"O": 94}}], "zero_point_energy_meV_per_atom": 37.6, "vibrational_free_energy_meV_per_atom": {"50 K": 37, "100 K": 34, "200 K": 18, "298 K": -9, "600 K": -132, "1000 K": -354}, "vibrational_entropy_J_per_K_mol_atoms": {"50 K": 2.7, "100 K": 9.5, "200 K": 21.5, "298 K": 30.2, "600 K": 46.8, "1000 K": 59.3}, "isochoric_heat_capacity_J_per_K_mol_atoms": {"50 K": 5.9, "100 K": 13.7, "200 K": 20.5, "298 K": 22.7, "600 K": 24.3, "1000 K": 24.7}, "isochoric_specific_heat_at_298_K_J_per_g_K": 0.372, "mean_on_site_force_constant_N_per_m": {"Sr": 129, "Zn": 105, "As": 146, "O": 113}, "rms_displacement_along_one_axis_at_298_K_Å": {"Sr": 0.086, "Zn": 0.095, "As": 0.086, "O": 0.092}, "rms_displacement_along_one_axis_at_0_K_Å": {"Sr": 0.04, "Zn": 0.045, "As": 0.041, "O": 0.059}, "rms_displacement_by_axis_at_298_K_Å": {"Sr": {"c": 0.082, "perpendicular to c": 0.088}, "Zn": {"c": 0.091, "perpendicular to c": 0.096}, "As": {"c": 0.081, "perpendicular to c": 0.089}, "O": {"c": 0.08, "perpendicular to c": 0.097}}}, "structure": {"cell": {"a": 4.259, "c": 10.001}, "sites": [["Sr", "2d", "1/3", "2/3", 0.1316], ["Zn", "2d", "1/3", "2/3", 0.6728], ["As", "2c", 0, 0, 0.3779], ["O", "2d", "1/3", "2/3", 0.8837]], "relaxed_in": "r²SCAN", "starting_structure": "a calculated one from the Alexandria database"}, "ground_state": {"method": "r²SCAN", "program": "dft", "energy_above_hull_meV_per_atom": 23, "magnetic_order": "none"}, "notes_on_the_results": {"notes": ["The zone's boundary is listed only where a wave doubles the cell. The softest mode there has 37% of its kinetic energy on Sr, 29% on As and 28% on Zn, and moves the atoms mostly perpendicular to c."]}, "run_times": {"this_property": ["r²SCAN single point (8 atoms, 400 k-points): 14 s on 4 vCPUs (AMD EPYC).", "r²SCAN single point, 28 runs: from 13 s (8 atoms, 400 k-points) to 35 s (16 atoms, 200 k-points) on 16 vCPUs (AMD EPYC), summing to 11 min.", "r²SCAN DFPT permittivity and Born charges with their ground state (8 atoms, 243 k-points, further k-points of its own for the field's response): 57 s on 16 vCPUs (AMD EPYC).", "phonopy, phonon spectrum and thermal properties from given force constants (8 atoms): 3 s on 4 vCPUs (AMD EPYC).", "phonopy, phonon density of states from given force constants (8 atoms): 2 s on 4 vCPUs (AMD EPYC).", "phonopy, phonon dispersion from given force constants (8 atoms): 2 s on 4 vCPUs (AMD EPYC).", "Together these used 3.3 vCPU-hours."]}}